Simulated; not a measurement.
{"formula": "ScAlO3", "space_group": "Pnma", "property": "relaxed structure and ground state", "method": {"name": "vdW-DF-cx", "program": "VASP 6.6.1", "in_general": "The crystal is relaxed with density functional theory in VASP, a plane-wave PAW code, using vdW-DF-cx, a nonlocal van der Waals functional, with spin. DFT starts from a learned potential's guess (PET-MAD or PET-OMat) where that lies near the starting structure, and from the starting structure too where the guess goes far. A few collinear magnetic orders are tried wherever a moment survives, and the relaxation keeps the starting symmetry unless such an order lowers it. All this is at 0 K, for perfectly ordered crystals, without zero-point energy, spin–orbit coupling or a Hubbard U. VASP gives the energies, forces and stresses, and our own optimiser moves the atoms and the cell, with the stress corrected for the finite cutoff."}, "structure": {"cell": {"a": 5.233, "b": 7.219, "c": 4.93}, "sites": [["Sc", "4c", 0.0702, 0.25, 0.4779], ["Al", "4a", 0, 0, 0], ["O", "4c", 0.4546, 0.25, 0.6225], ["O", "8d", 0.194, 0.5624, 0.6903]], "relaxed_in": "vdW-DF-cx", "starting_structure": "a measured one from the Crystallography Open Database", "before_relaxation": {"space_group": "Pnma", "cell": {"a": 5.231, "b": 7.2, "c": 4.936}, "sites": [["Sc", "4c", 0.0701, 0.25, 0.4794], ["Al", "4a", 0, 0, 0], ["O", "4c", 0.455, 0.25, 0.6201], ["O", "8d", 0.1941, 0.5611, 0.6909]]}}, "values": {"volume_Å3_per_atom": 9.31, "density_g_per_cm3": 4.28, "formation_energy_eV_per_atom": -3.446, "band_gap_eV": 4.66, "least_direct_gap_eV": 4.84, "magnetic_order": "none"}, "measured": ["Measured at 293 K: a = 5.231 Å, b = 7.200 Å and c = 4.936 Å (Yamanaka et al., Journal of Mineralogical and Petrological Sciences 95, 182, 2000; COD 1544886). The relaxed volume is 0.2% larger. In the measured cell, the relaxed fractional coordinates put every atom within 0.02 Å of its measured place."], "notes_on_the_results": {"notes": ["Relaxed ScAlO₃: space group Pnma, 20 atoms in the primitive cell, 9.31 Å³ per atom, 4.28 g/cm³", "Neighbours: Sc has 8 O at 2.06 to 2.57 Å [1 more O at 3.02 Å]. Al has 6 O (2 at 1.89, 2 at 1.91 and 2 at 1.92 Å) [AlO₆ octahedron]. O1 has 2 Al at 1.92 Å and 2 Sc at 2.06 and 2.13 Å. O2 has 2 Al at 1.89 and 1.91 Å (142° apart) and 3 Sc (1 at 2.11, 1 at 2.32 and 1 at 2.57 Å). The shortest Sc–Al distance is 2.89 Å, Sc–Sc 3.45 Å and Al–Al 3.59 Å.", "Formation energy: −3.446 eV per atom, from hcp Sc (space group P6_3/mmc), fcc Al (space group Fm-3m) and O₂ molecules.", "Magnetism: no moments survive from a start with parallel spins.", "Band gap (vdW-DF-cx): 4.66 eV, indirect, from Γ to a point near k = (0, 0, 0.43). The least direct gap is 4.84 eV, at Γ. Here k is in the reciprocal axes of the conventional cell."]}, "run_times": {"this_calculation": ["VASP, vdW-DF-cx single point, 2 runs (20 atoms): 83 s (96 k-points) and 84 s (24 k-points, spin-polarised, light settings) on 32 vCPUs (AMD EPYC).", "The learned potential PET-OMat, finite-difference Hessian to precondition DFT's relaxation (20 atoms): 10 s on 4 vCPUs (Intel Xeon).", "VASP, vdW-DF-cx relaxation (20 atoms, 24 k-points, 3 steps): 99 s on 32 vCPUs (AMD EPYC).", "VASP, vdW-DF-cx single point with band energies (20 atoms, 72 k-points, bands at 120 k-points): 2.9 min on 32 vCPUs (AMD EPYC).", "Together these used 3.9 vCPU-hours."]}}